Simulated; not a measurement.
{"subject": "A step of wet etching: the Si–O bond of Si(OH)₂–O in the ring Si(OH)₂O(SiH₂O), attacked in water by F⁻ with NH₄⁺, with 3 further water molecules", "context": "The cluster is a free molecule that stands for one site of strained SiO₂, with no lattice to hold it. The etchant is met in ammonium fluoride. Clusters and etchants are crossed systematically, so this needn't be a workable etch, and one step's rate isn't a film's etch rate.", "cluster_smiles": "O[Si:1]1(O)O[SiH2][O:2]1", "etchant_smiles": "[F-:3].[NH4+]", "numbered_atoms": "1 is the centre, 2 leaves it, and 3 or an atom like it attacks. Protons on N, O, S and halogens are free to move, so the names are of the starting forms.", "total_charge": 0, "method": {"search": "A learned potential (OrbMol-v2), with a correction for the solvent that we fitted to DFT, searched at random for the complexes, intermediates and saddles, with protons passing directly or by way of the other molecules. It kept only paths on which the named etchant breaks the named bond, though a water may bind the centre too, and which leave the cluster's other bonds whole. So an attack by another of the molecules, on another bond or on a capping group may be faster. Most of that search ran on a quicker network that we taught to copy the potential, which then refined the lowest. All structures are closed shells, so no path by way of radicals, or of the solid's own electrons and holes, was searched.", "structures_and_vibrations": "B3LYP-D4 in PySCF, in a C-PCM continuum of water with SMD's radii (but at least 2 Å for metals), then converged the lowest candidates, followed each saddle downhill to both its ends by relaxations in short steps, and gave the vibrations, by differences of its forces. Its basis is def2-SVP on H to F, and def2-TZVP on heavier atoms without the main groups' f functions, with diffuse functions on N, chalcogens and halogens. Every structure, vibration and energy here is from DFT or beyond. ", "energies": "Final energies are single points by PySCF, in the def2-TZVPD basis with density fitting, in SMD's continuum of water at 25 °C, with SMD18's radii for Br and I and at least 2 Å for each metal. Elements past Kr have def2's scalar-relativistic core potentials, and there is no other relativity, no spin–orbit coupling and no counterpoise correction. The second continuum is C-PCM, with 1.2 times the van der Waals radii (1.32 Å for H, and at least 2.4 Å for metals) and no surface tensions. The values in a vacuum are on the same structures. There most ions with two or more negative charges don't bind their last electrons, which only the basis holds in. CCSD(T) is a composite estimate of its basis limit in a vacuum, with ωB97M-V's solvation energy added: Hartree–Fock in quadruple zeta, MP2's correlation extrapolated from triple and quadruple zeta (both by PySCF), and Psi4's DLPNO-CCSD(T) less its local MP2 in triple zeta, with its normal cut-offs, but for a tight one on pairs and looser ones on triples. The bases are jun-cc-pV(n+d)Z for H, B to F and Al to Cl, cc-pwCVnZ for the d block, and aug-cc-pwCVnZ less its highest diffuse shell for the heavier p block, with core potentials from Cu on. The d block's outer cores and the heavier p block's d shells are correlated, and other cores are frozen. On 14 small reactions of ours, the local approximation was 0.014 eV (0.6% of their mean size) from canonical CCSD(T) on average, and at most 0.04 eV (3%), and bound every complex a little too weakly.", "charges_and_bond_orders": "Charges, Wiberg's bond orders (both in intrinsic atomic orbitals) and frontier levels are ωB97M-V's in SMD. Atoms are numbered by their lines in that point's own structure, and angles are in degrees.", "free_energies": "A free energy adds to each method's energy the zero-point and thermal terms of a rigid rotor and harmonic oscillator, with Grimme's free-rotor entropy for soft modes, at 1 mol/L. Each state is the lowest arrangement that was found for it, with no symmetry number or entropy of conformers, so values are for one bond. Changes of conformer and of hydrogen bonds, the moves of protons away from an intermediate's centre or within the reactants' and products' complexes, and a metal's uptake of water are all taken to be fast.", "barriers_and_rates": "The barrier is the largest rise in free energy along the path, from the separate reactants, their complex, or any intermediate that is reached before that rise's top. B3LYP-D4, with estimated thermal terms, judges which minima off the path are so reached. But where such a minimum seemed deep enough to raise the barrier, and its way in lay within about 30 kJ/mol of that top, ωB97M-V at 25 °C settles it for all methods. Every method's barrier is along the path that is lowest by ωB97M-V, which needn't be its own lowest. Rates are Eyring's, with no tunnelling or recrossing. The continuum is that of pure water at 25 °C at every temperature, which is a rough stand-in for a hot or concentrated bath, and its own entropy is counted in the energy. Bringing molecules together costs a gas's entropy here, so a barrier from the separate reactants probably grows too fast with temperature, by roughly 15 kJ/mol in 100 K, and these rates give no reliable activation energy."}, "known_errors": "These calculations missed their check against measurements, in every method. On 31 measured rates of molecules in water, ωB97M-V's barriers are 13 kJ/mol (17%) off on average, which is over a hundredfold in rate. It orders 49 of 53 clearly different pairs of molecules' rates rightly, but its differences are about as far off as the measured ones are large. Against 19 etch rates of Si, Ge and their compounds, each taken as one site's barrier, it's 27 kJ/mol (30%) off, and orders only 16 of 21 clear pairs rightly, so it doesn't predict selectivities. Its 22 activation energies are 30 kJ/mol (51%) too low on average. No molecule tested an oxidation, fluoride's attack on Si, or any bond of Si or Ge but Si–O, and nothing tested HfO₂, ZrO₂, a low-k film or any III–V compound but AlN. For Si–O bonds, ωB97M-V's barriers are 13 kJ/mol (19%) too high on average for four methylsiloxanes with H₃O⁺ and OH⁻, but 30 (30%) too low against six etch rates of silica. In our own tests, three new searches in place of the one, with an earlier and less thorough way of following them up, moved 102 barriers by 4 kJ/mol (6%) on average, 13 of them by over 10, and by at most 26. Converging and vibrating the structures again in a triple-zeta basis on every atom moved 21 smaller cases' barriers by 1.2 kJ/mol (1.4%) on average, and by at most 4. The forces leave out the grid's response. Adding it, on a finer grid, moved 34 structures' free energies by 0.3 kJ/mol on average (0.4% of a typical barrier), and by at most 3.", "separate_reactants": {"about": "The zero of every level is the cluster alone at 1 mol/L, and the etchant together with its waters at 1 mol/L, each in the continuum. That leaves out the coming together of F⁻ and NH₄⁺ from a dilute bath, whose free energy is −6 kJ/mol by ωB97M-V at 1 mol/L, from three waters round each. The etchant's waters are arranged as in a further search, for forms with fewer hydrogen bonds, whose softer vibrations lower the free energy. ", "cluster": {"centre": "Si2", "centre's_charge": 1.96, "centre's_neighbours": [{"atoms": "Si2–O6", "group": "O(Si), which leaves", "length_ang": 1.675, "bond_order": 0.67, "charge": -1.05, "hydrogen_bonds_accepted": 0}, {"atoms": "Si2–O1", "group": "OH", "length_ang": 1.617, "bond_order": 0.8, "charge": -0.89, "hydrogen_bonds_accepted": 0, "angle_from_the_leaving_atom": 117}, {"atoms": "Si2–O3", "group": "OH", "length_ang": 1.615, "bond_order": 0.79, "charge": -0.9, "hydrogen_bonds_accepted": 0, "angle_from_the_leaving_atom": 112}, {"atoms": "Si2–O4", "group": "O(Si)", "length_ang": 1.676, "bond_order": 0.67, "charge": -1.05, "hydrogen_bonds_accepted": 0, "angle_from_the_leaving_atom": 89}], "highest_filled_eV": -11.445, "lowest_empty_eV": 0.662}, "etchant_with_its_waters": {"molecules": "F⁻ + NH₄⁺ + 3 H₂O", "highest_filled_eV": -11.274, "imaginary_modes_counted_as_real_per_cm": ["50i", "33i", "23i", "15i"]}}, "mechanism": "associative: the centre takes a new group, and the bond breaks afterwards", "lowest_path_found": [{"point": "the reactants' complex", "molecules": "Si₂H₄O₄ + F⁻ + NH₄⁺ + 3 H₂O", "free_energy_at_25_C_kJ_per_mol": {"ωB97M-V": 21.5, "PBE0-D3(BJ)": 11.8, "r²SCAN-D4": 10.8, "LC-ωPBE-D3(BJ)": 23.3, "CCSD(T)": 26.9, "ωB97M-V in C-PCM": 10.4}, "energy_without_thermal_terms_by_ωB97M-V_kJ_per_mol": -60.2, "centre": "Si2", "centre's_charge": 1.92, "centre's_neighbours": [{"atoms": "Si2–O6", "group": "O(Si), which leaves", "length_ang": 1.697, "bond_order": 0.62, "charge": -1.03, "hydrogen_bonds_accepted": 1}, {"atoms": "Si2–O1", "group": "OH", "length_ang": 1.61, "bond_order": 0.81, "charge": -0.92, "hydrogen_bonds_accepted": 1, "angle_from_the_leaving_atom": 113}, {"atoms": "Si2–O3", "group": "OH", "length_ang": 1.607, "bond_order": 0.83, "charge": -0.92, "hydrogen_bonds_accepted": 0, "angle_from_the_leaving_atom": 113}, {"atoms": "Si2–O4", "group": "O(Si)", "length_ang": 1.679, "bond_order": 0.67, "charge": -1.05, "hydrogen_bonds_accepted": 0, "angle_from_the_leaving_atom": 88}]}, {"point": "saddle 1", "what": "Between the two ends of its descents, Si2–F7 forms.", "unstable_mode_per_cm": "117i", "that_mode_mostly_changes": ["Si2–F7"], "free_energy_at_25_C_kJ_per_mol": {"ωB97M-V": 31.1, "PBE0-D3(BJ)": 31.9, "r²SCAN-D4": 23.9, "LC-ωPBE-D3(BJ)": 38.2, "CCSD(T)": 38.5, "ωB97M-V in C-PCM": 24.5}, "energy_without_thermal_terms_by_ωB97M-V_kJ_per_mol": -51.1, "centre": "Si2", "centre's_charge": 1.89, "centre's_neighbours": [{"atoms": "Si2–O6", "group": "O(Si), which leaves", "length_ang": 1.69, "bond_order": 0.65, "charge": -1.05, "hydrogen_bonds_accepted": 0}, {"atoms": "Si2–O1", "group": "OH", "length_ang": 1.63, "bond_order": 0.76, "charge": -0.89, "hydrogen_bonds_accepted": 1, "angle_from_the_leaving_atom": 116}, {"atoms": "Si2–O3", "group": "OH", "length_ang": 1.616, "bond_order": 0.81, "charge": -0.91, "hydrogen_bonds_accepted": 0, "angle_from_the_leaving_atom": 119}, {"atoms": "Si2–O4", "group": "O(Si)", "length_ang": 1.71, "bond_order": 0.62, "charge": -1.06, "hydrogen_bonds_accepted": 0, "angle_from_the_leaving_atom": 87}, {"atoms": "Si2–F7", "group": "F", "length_ang": 2.486, "bond_order": 0.13, "charge": -0.66, "hydrogen_bonds_accepted": 3, "angle_from_the_leaving_atom": 79}]}, {"point": "intermediate 1", "what": "an adduct", "molecules": "Si₂H₄O₄F⁻ + NH₄⁺ + 3 H₂O", "free_energy_at_25_C_kJ_per_mol": {"ωB97M-V": -21.3, "PBE0-D3(BJ)": -21.4, "r²SCAN-D4": -26.3, "LC-ωPBE-D3(BJ)": -15.4, "CCSD(T)": -20.3, "ωB97M-V in C-PCM": -32.5}, "energy_without_thermal_terms_by_ωB97M-V_kJ_per_mol": -104.6, "centre": "Si2", "centre's_charge": 1.9, "centre's_neighbours": [{"atoms": "Si2–O6", "group": "O(Si), which leaves", "length_ang": 1.883, "bond_order": 0.45, "charge": -1.04, "hydrogen_bonds_accepted": 1}, {"atoms": "Si2–O1", "group": "OH", "length_ang": 1.663, "bond_order": 0.7, "charge": -0.9, "hydrogen_bonds_accepted": 1, "angle_from_the_leaving_atom": 94}, {"atoms": "Si2–O3", "group": "OH", "length_ang": 1.666, "bond_order": 0.72, "charge": -0.91, "hydrogen_bonds_accepted": 0, "angle_from_the_leaving_atom": 92}, {"atoms": "Si2–O4", "group": "O(Si)", "length_ang": 1.729, "bond_order": 0.61, "charge": -1.02, "hydrogen_bonds_accepted": 1, "angle_from_the_leaving_atom": 81}, {"atoms": "Si2–F7", "group": "F", "length_ang": 1.684, "bond_order": 0.51, "charge": -0.64, "hydrogen_bonds_accepted": 0, "angle_from_the_leaving_atom": 171}]}, {"point": "saddle 2", "what": "Between the two ends of its descents, Si2–O6 breaks.", "unstable_mode_per_cm": "126i", "that_mode_mostly_changes": ["Si2–O6"], "free_energy_at_25_C_kJ_per_mol": {"ωB97M-V": -16.2, "PBE0-D3(BJ)": -16.5, "r²SCAN-D4": -22.8, "LC-ωPBE-D3(BJ)": -9.4, "CCSD(T)": -14.5, "ωB97M-V in C-PCM": -27.4}, "energy_without_thermal_terms_by_ωB97M-V_kJ_per_mol": -100.9, "centre": "Si2", "centre's_charge": 1.91, "centre's_neighbours": [{"atoms": "Si2–O6", "group": "O(Si), which leaves", "length_ang": 2.09, "bond_order": 0.32, "charge": -1.03, "hydrogen_bonds_accepted": 2}, {"atoms": "Si2–O1", "group": "OH", "length_ang": 1.656, "bond_order": 0.72, "charge": -0.89, "hydrogen_bonds_accepted": 1, "angle_from_the_leaving_atom": 90}, {"atoms": "Si2–O3", "group": "OH", "length_ang": 1.643, "bond_order": 0.77, "charge": -0.92, "hydrogen_bonds_accepted": 0, "angle_from_the_leaving_atom": 90}, {"atoms": "Si2–O4", "group": "O(Si)", "length_ang": 1.698, "bond_order": 0.64, "charge": -1.03, "hydrogen_bonds_accepted": 1, "angle_from_the_leaving_atom": 77}, {"atoms": "Si2–F7", "group": "F", "length_ang": 1.661, "bond_order": 0.54, "charge": -0.63, "hydrogen_bonds_accepted": 0, "angle_from_the_leaving_atom": 171}]}, {"point": "the products' complex", "molecules": "Si₂H₄O₄F⁻ + NH₄⁺ + 3 H₂O", "free_energy_at_25_C_kJ_per_mol": {"ωB97M-V": -66.4, "PBE0-D3(BJ)": -71.9, "r²SCAN-D4": -78.8, "LC-ωPBE-D3(BJ)": -61.4, "CCSD(T)": -68.0, "ωB97M-V in C-PCM": -77.4}, "energy_without_thermal_terms_by_ωB97M-V_kJ_per_mol": -144.5, "centre": "Si2", "centre's_charge": 1.94, "centre's_neighbours": [{"atoms": "Si2–O6", "group": "OH(Si), which leaves", "length_ang": 3.687, "bond_order": 0, "charge": -0.93, "hydrogen_bonds_accepted": 1}, {"atoms": "Si2–O1", "group": "OH", "length_ang": 1.631, "bond_order": 0.77, "charge": -0.95, "hydrogen_bonds_accepted": 0}, {"atoms": "Si2–O3", "group": "O", "length_ang": 1.586, "bond_order": 0.93, "charge": -1.05, "hydrogen_bonds_accepted": 3}, {"atoms": "Si2–O4", "group": "O(Si)", "length_ang": 1.636, "bond_order": 0.7, "charge": -1.02, "hydrogen_bonds_accepted": 0}, {"atoms": "Si2–F7", "group": "F", "length_ang": 1.63, "bond_order": 0.59, "charge": -0.6, "hydrogen_bonds_accepted": 0}]}], "barrier": {"at_25_C_kJ_per_mol": {"ωB97M-V": 31.1, "PBE0-D3(BJ)": 31.9, "r²SCAN-D4": 23.9, "LC-ωPBE-D3(BJ)": 38.2, "CCSD(T)": 38.5, "ωB97M-V in C-PCM": 24.5}, "range_over_the_methods_kJ_per_mol": 14.6, "that_range_as_percent_of_ωB97M-V's_barrier": 47, "by_ωB97M-V_it_runs": "from the separate reactants to saddle 1", "its_parts_by_ωB97M-V_kJ_per_mol": {"energy_in_a_vacuum": -138.2, "the_continuum": 87.1, "zero_point_energy": 16.7, "thermal_enthalpy": -7.4, "minus_T_times_entropy": 72.8}, "the_same_rise_by_the_structures'_B3LYP-D4_kJ_per_mol": 28.5}, "rates": [{"celsius": 25, "barrier_by_ωB97M-V_kJ_per_mol": 31.1, "log10_of_the_rate_per_second_with_1_mol_per_L_of_etchant_with_its_parts_together": {"ωB97M-V": 7.4, "PBE0-D3(BJ)": 7.2, "r²SCAN-D4": 8.6, "LC-ωPBE-D3(BJ)": 6.1, "CCSD(T)": 6.0, "ωB97M-V in C-PCM": 8.5}}, {"celsius": 80, "barrier_by_ωB97M-V_kJ_per_mol": 43.5, "log10_of_the_rate_per_second_with_1_mol_per_L_of_etchant_with_its_parts_together": {"ωB97M-V": 6.4, "PBE0-D3(BJ)": 6.3, "r²SCAN-D4": 7.5, "LC-ωPBE-D3(BJ)": 5.4, "CCSD(T)": 5.3, "ωB97M-V in C-PCM": 7.4}}], "net_reaction": {"about": "That bond's reaction with the neutral reagent, between separate molecules in the continuum with no explicit water, each at 1 mol/L but for water, which is pure. Against eight measured equilibria, ωB97M-V's net reactions are 28 kJ/mol (109%) too favourable for the four in which HF replaces a borate's OH, and 6 (47%) off on average for the rest. Against the NBS tables (Wagman et al., J. Phys. Chem. Ref. Data 11, Suppl. 2, 1982), ωB97M-V in SMD hydrates a lone HF 14 kJ/mol (43%) too weakly, and a water 4 kJ/mol (16%) too strongly, which by itself makes the side with HF too high.", "smiles": "F + O[Si]1(O)O[SiH2]O1 >> O[SiH2]O[Si](O)(O)F", "free_energy_at_25_C_kJ_per_mol": {"ωB97M-V": -117.2, "PBE0-D3(BJ)": -114.9, "r²SCAN-D4": -122.8, "LC-ωPBE-D3(BJ)": -114.6, "CCSD(T)": -118.9, "ωB97M-V in C-PCM": -117.9}, "energy_without_thermal_terms_by_ωB97M-V_kJ_per_mol": -151.2}, "starts_in_the_search": 9464, "series": ["Si(OH)₂ in a ring of O and SiH₂, in which what changes is the ring's size", "Si(OH)₂–O in the ring Si(OH)₂O(SiH₂O) with each etchant"], "structures_ang": {"the separate cluster": ["O -1.271 0.825 1.403", "Si -0.154 -0.084 0.666", "O 0.462 -1.103 1.757", "O 0.996 0.753 -0.220", "Si 0.536 -0.027 -1.648", "O -0.622 -0.862 -0.741", "H -1.728 1.535 0.924", "H 0.247 -1.018 2.699", "H -0.051 0.883 -2.644", "H 1.585 -0.902 -2.197"], "the reactants' complex": ["O 0.360 -0.164 -1.296", "Si 1.580 0.225 -0.319", "O 2.288 -1.034 0.385", "O 2.654 1.292 -1.044", "Si 2.259 2.527 0.033", "O 1.191 1.457 0.781", "F -0.958 -2.204 -0.846", "N -2.176 -1.122 1.271", "O -1.613 1.647 1.091", "O -1.707 1.676 -1.700", "O 1.094 -3.375 0.233", "H -0.187 -1.025 -1.151", "H 1.892 -1.957 0.321", "H 1.583 3.667 -0.608", "H 3.381 2.931 0.896", "H -3.188 -1.283 1.264", "H -1.730 -1.595 0.437", "H -1.985 -0.089 1.237", "H -1.788 -1.511 2.136", "H -1.774 1.776 0.128", "H -0.635 1.663 1.151", "H -1.366 2.483 -2.114", "H -0.941 1.059 -1.680", "H 0.261 -3.055 -0.213", "H 1.506 -3.991 -0.392"], "saddle 1": ["O 0.850 1.054 -0.991", "Si -0.285 -0.027 -1.437", "O -1.744 0.538 -1.842", "O 0.343 -0.703 -2.877", "Si 0.456 -2.220 -2.186", "O -0.161 -1.572 -0.763", "F -1.091 0.389 0.877", "N 0.784 -1.051 2.082", "O -3.390 1.306 0.179", "O 2.926 -0.290 0.358", "O 0.167 2.647 1.077", "H 0.637 1.737 -0.302", "H -2.391 0.857 -1.163", "H 1.839 -2.715 -2.049", "H -0.430 -3.227 -2.800", "H 0.906 -0.804 3.069", "H -0.015 -0.505 1.659", "H 1.654 -0.825 1.550", "H 0.592 -2.054 2.008", "H -2.616 0.927 0.672", "H -4.114 0.674 0.305", "H 2.335 0.276 -0.184", "H 3.596 0.311 0.716", "H -0.448 1.877 1.188", "H -0.400 3.401 0.853"], "intermediate 1": ["O -0.823 -0.411 0.816", "Si -1.049 0.808 -0.293", "O -2.550 1.018 -0.985", "O 0.330 1.739 -0.765", "Si 0.814 0.760 -2.031", "O -0.462 -0.228 -1.752", "F -1.412 1.909 0.927", "N 0.546 0.656 2.993", "O 1.806 2.603 1.381", "O -1.054 -2.748 -2.352", "O 0.001 -2.936 0.165", "H 1.098 1.403 2.508", "H -0.518 -1.300 0.506", "H 0.795 1.462 -3.333", "H 2.144 0.154 -1.798", "H -0.087 1.082 3.678", "H -0.009 0.145 2.264", "H 1.178 0.009 3.477", "H -2.654 0.530 -1.814", "H 2.745 2.451 1.194", "H 1.333 2.349 0.552", "H -0.840 -1.781 -2.227", "H -0.491 -3.043 -3.083", "H -0.370 -3.048 -0.744", "H -0.471 -3.581 0.714"], "saddle 2": ["O -0.825 -1.113 0.679", "Si -0.269 -0.608 -0.797", "O -1.235 -0.746 -2.119", "O 1.123 0.363 -0.828", "Si 0.477 1.882 -0.527", "O -1.039 1.300 -0.428", "F 0.569 -2.012 -1.089", "N 3.139 -1.022 0.575", "O -2.968 1.482 -2.236", "O 1.187 -2.061 2.320", "O -2.361 0.906 1.839", "H -1.406 -0.495 1.179", "H -1.883 -0.026 -2.279", "H 0.727 2.805 -1.657", "H 1.023 2.451 0.726", "H 2.538 -0.427 -0.037", "H 3.845 -0.445 1.045", "H 2.517 -1.481 1.285", "H 3.610 -1.737 0.010", "H -2.293 1.634 -1.523", "H -2.735 2.102 -2.944", "H 0.406 -1.790 1.781", "H 1.138 -3.028 2.366", "H -1.976 1.262 0.995", "H -3.308 0.804 1.665"], "the products' complex": ["O 1.120 -0.069 2.311", "Si 0.807 0.757 0.939", "O -0.557 0.402 0.212", "O 2.123 0.594 -0.018", "Si 2.753 -0.043 -1.391", "O 1.571 -0.495 -2.443", "F 0.826 2.338 1.338", "N -0.851 1.330 -2.282", "O -1.048 -0.755 3.765", "O -0.416 -1.863 -1.244", "O -2.686 -0.271 1.641", "H 0.349 -0.309 2.892", "H -0.537 -1.106 -0.607", "H 3.551 0.991 -2.080", "H 3.588 -1.204 -1.006", "H -0.789 2.350 -2.354", "H -0.815 1.017 -1.255", "H -0.045 0.900 -2.759", "H -1.719 1.013 -2.726", "H -1.254 -0.128 4.476", "H -1.744 -0.603 3.073", "H 0.882 -1.125 -2.094", "H -0.149 -2.619 -0.700", "H -1.912 -0.019 1.056", "H -3.045 -1.084 1.254"]}, "run_times": ["search by a learned potential (OrbMol-v2) plus a model of solvation (25 atoms): 893 s on 32 vCPUs (Intel Xeon).", "convergence of saddles, with the descents to their ends, by B3LYP-D4 in C-PCM water, in PySCF, 2 runs (25 atoms): 510 to 586 s each on 8 vCPUs (AMD EPYC).", "relaxation of the lowest candidates by B3LYP-D4 in C-PCM water, in PySCF, 3 runs (25 atoms): 374 to 386 s each on 8 vCPUs (AMD EPYC).", "vibrations by B3LYP-D4 in C-PCM water, in PySCF, 5 runs (25 atoms): 631 to 848 s each on 16 vCPUs (AMD EPYC).", "search by a learned potential (OrbMol-v2) plus a model of solvation, 2 runs (2 to 10 atoms): 11 to 257 s each on 4 vCPUs (AMD EPYC).", "relaxation of the lowest candidates by B3LYP-D4 in C-PCM water, in PySCF, 4 runs (2 to 15 atoms): 12 to 296 s each on 4 vCPUs (AMD EPYC, Intel Xeon).", "vibrations by B3LYP-D4 in C-PCM water, in PySCF, 4 runs (2 to 15 atoms): 7 to 317 s each on 4 vCPUs (AMD EPYC, Intel Xeon).", "search by a learned potential (OrbMol-v2) plus a model of solvation, 2 runs (12 to 15 atoms): 95 to 397 s each on 16 vCPUs (AMD EPYC).", "def2-TZVPD single points in PySCF, in four functionals in SMD water, and in ωB97M-V also in C-PCM and a vacuum, 9 runs (2 to 25 atoms): 11 to 1,116 s each on 4 vCPUs (AMD EPYC)."]}